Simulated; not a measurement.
{"property": "binding energies and charge levels of a defect pair", "host": "diamond", "formula": "C", "space_group": "Fd-3m", "defect": "Sn on a site of C next to an interstitial C", "symbol": "Sn_C–C_i", "method": "The defects' values and the gaps are calculated by DFT, and not measured. The main ones are the hybrid HSE06's, with r²SCAN's beside them where those were obtained. The program is the DFT code, a plane-wave PAW code, at 420 eV, with one mean-value k-point in each supercell. In every functional the cell is held at r²SCAN's lattice, and the host's sites and the distances between them are r²SCAN's. At each charge r²SCAN relaxed many starts in the small cell (sites, bonds made or broken, spins and random moves), and the best of those in the main cell. HSE06 then relaxed the best few at the charges that might be stable, with further starts where a carrier might settle on one atom. In the main cell the lowest states' energies add r²SCAN's change from that k-point to a 2×2×2 mesh. Charged cells have Kumagai and Oba's correction (Phys. Rev. B 89, 195205), by our own code, with the static permittivity. Band edges are the perfect crystal's in the same functional, a hybrid's from a coarse mesh plus r²SCAN's change to a fine one, and they aren't shifted to the measured gap. As a check of the size, r²SCAN's lowest structures were relaxed again in the large cell. There is no spin–orbit coupling, dispersion term or vibrational energy. Each run's spin is collinear and fixed. Open shells with no net spin were tried only on dangling bonds in a covalent crystal, or where some moments had turned over by themselves. Holes on separate anions were mostly tried only with parallel spins, so their net spin is undecided.", "known_error": "Against 60 measured levels of pairs, most of them in Si and none a deep one in an oxide, this method's HSE06 missed by 0.09 eV on average and by at most 0.42, so close levels or spins may be in the wrong order, and 14 of the 60 came out metastable or at or beyond a band's edge. Against 18 measured binding energies HSE06 missed by 0.21 eV on average and by at most 0.74, nearly always binding too strongly. Other functionals' values weren't checked against measurements. Levels in wide-gap oxides and nitrides are probably less sure, since they move with the share of exact exchange. The large cell moved about 95% of r²SCAN's levels and bindings by 0.09 eV or less, though it tends to move a layered host's further. Searching 61 defects again, with three times the random moves, found a lower state in HSE06 for 5 of them, by 0.2 to 0.5 eV, and at 7 of 183 stable charges.", "definitions": "The two parts are nearest neighbours of their kinds of site, and an interstitial lies beside its partner or on an atom beside it. A binding energy is the separate parts' energy less the pair's, so it's positive where they attract. At a fixed charge the parts share it in the cheapest way that their counted states allow, which may leave a hole (h⁺) or an electron (e⁻) to the crystal. At a given Fermi level each has its own stable charge, and electrons come and go at that level. A neutral defect is the lowest of its neutral state and its charged ones with their carriers given to the crystal, at the band's edge or self-trapped. Each charge has the lowest sites, shape and spin that were found for it, so a level may join states on unlike sites. Levels are thermodynamic. Stable charges, structures and unlabelled values are HSE06's. A level at or just beyond an edge is of a localised state, and may lie inside the real gap, above all where HSE06's is too narrow. Another functional's values are for the same charges, from its own valence band, and may lie outside its own gap. They're left out where no such state was obtained in it, or its lowest isn't counted. A state isn't counted if a carrier has over 30% of its weight spread on the far half of the atoms, so shallow, hydrogen-like levels are missing, and such a donor or acceptor shows as charged across the gap. Nor is one in which the host breaks down at an extreme charge, by joining its anions with more holes than the parts bring or by further atoms leaving their sites, though most that have a milder charge's shape do count, as do most pairs with v_O at +2. Such states weren't searched in full. A state's energy is its cell's less the perfect cell's, with its electrons exchanged at the valence band's top and no reservoir for its atoms. Its nearest atoms are in Å from its middle. An atom's moment is the spin in its share of the cell, which can be a neighbour's dangling bond's. A small v is a vacancy.", "notes_with_values_in_HSE06_unless_they_name_another_method": ["Some of these results are doubtful; see the notes after them."], "band_gap_eV": {"HSE06": 5.3, "r2SCAN": 4.36}, "binding_energies": {"at_fixed_charge": [{"reaction": "Sn_C(0) + C_i(+1) → Sn_C–C_i(+1)", "binding_eV": {"HSE06": 2.13, "r2SCAN": 2.24, "r2SCAN_in_the_large_cell": 2.34}}, {"reaction": "Sn_C(0) + C_i(0) → Sn_C–C_i(0)", "binding_eV": {"HSE06": 2.09, "r2SCAN": 2.11, "r2SCAN_in_the_large_cell": 2.19}}, {"reaction": "Sn_C(0) + C_i(-1) → Sn_C–C_i(-1)", "binding_eV": {"HSE06": 3.22, "r2SCAN": 3.18, "r2SCAN_in_the_large_cell": 3.24}}, {"reaction": "Sn_C(0) + C_i(-2) → Sn_C–C_i(-2)", "binding_eV": {"HSE06": 3.34, "r2SCAN": 3.34, "r2SCAN_in_the_large_cell": 3.37}}], "by_fermi_level_in_HSE06": [{"fermi_level": "the valence band's top", "reaction": "Sn_C(0) + C_i(+1) → Sn_C–C_i(+1)", "binding_eV": {"HSE06": 2.13}}, {"fermi_level": "mid-gap", "reaction": "Sn_C(0) + C_i(0) → Sn_C–C_i(0)", "binding_eV": {"HSE06": 2.09}}, {"fermi_level": "the conduction band's bottom", "reaction": "Sn_C(0) + C_i(-2) → Sn_C–C_i(-2)", "binding_eV": {"HSE06": 3.34}}], "between_neutral_defects_in_HSE06": {"binding_eV": {"HSE06": 2.09}, "with_their_carriers_in_the_crystal": []}}, "stable_charges_in_HSE06": [1, 0, -1, -2], "charge_transition_levels": [{"transition": "(+1/0)", "above_valence_band_eV": {"HSE06": 1.14, "r2SCAN": 0.73, "r2SCAN_in_the_large_cell": 0.72}, "below_conduction_band_in_HSE06_eV": 4.17}, {"transition": "(0/-1)", "above_valence_band_eV": {"HSE06": 3.09, "r2SCAN": 2.6, "r2SCAN_in_the_large_cell": 2.6}, "below_conduction_band_in_HSE06_eV": 2.21}, {"transition": "(-1/-2)", "above_valence_band_eV": {"HSE06": 5.15, "r2SCAN": 4.56, "r2SCAN_in_the_large_cell": 4.54}, "below_conduction_band_in_HSE06_eV": 0.16}], "levels_at_or_just_beyond_an_edge_in_HSE06": [{"transition": "(+2/+1)", "above_valence_band_eV": {"HSE06": -0.05, "r2SCAN": -0.44, "r2SCAN_in_the_large_cell": -0.46}, "below_conduction_band_in_HSE06_eV": 5.36}], "parts_alone": {"Sn_C": {"stable_charges_in_HSE06": [0], "charge_transition_levels": []}, "C_i": {"stable_charges_in_HSE06": [1, 0, -1, -2], "charge_transition_levels": [{"transition": "(+1/0)", "above_valence_band_eV": {"HSE06": 1.1, "r2SCAN": 0.59, "r2SCAN_in_the_large_cell": 0.58}, "below_conduction_band_in_HSE06_eV": 4.21}, {"transition": "(0/-1)", "above_valence_band_eV": {"HSE06": 4.23, "r2SCAN": 3.67, "r2SCAN_in_the_large_cell": 3.65}, "below_conduction_band_in_HSE06_eV": 1.08}, {"transition": "(-1/-2)", "above_valence_band_eV": {"HSE06": 5.27, "r2SCAN": 4.73, "r2SCAN_in_the_large_cell": 4.67}, "below_conduction_band_in_HSE06_eV": 0.03}]}}, "states": [{"method": "HSE06, with r²SCAN's change to the finer mesh in its energy", "charge": 2, "stable_for_fermi_levels_eV": null, "net_spin_μB": 0, "structure": "One Sn lies on a 4-fold site of C, with 5 C at 1.89 to 2.21 Å. One C lies 0.74 Å from a 4-fold site of C, with 3 C at 1.31 to 1.37 Å. Those two atoms are 2.74 Å apart. Of the host's other atoms, these have drawn apart: C–C from 1.54 to 2.38 Å.", "energy_eV": {"HSE06": -6006.616}, "of_which_Kumagai_Oba_correction_eV": 1.807}, {"method": "HSE06, with r²SCAN's change to the finer mesh in its energy", "charge": 1, "stable_for_fermi_levels_eV": [0.0, 1.14], "net_spin_μB": 1, "structure": "One Sn lies on a 4-fold site of C, with 5 C at 1.89 to 2.24 Å. One C lies 0.73 Å from a 4-fold site of C, with 3 C at 1.31 to 1.36 Å. Those two atoms are 2.73 Å apart. Of the host's other atoms, these have drawn apart: C–C from 1.54 to 2.39 Å and C–C from 1.54 to 2.01 Å. Its largest moments, in μB, are 0.62 on C.", "energy_eV": {"HSE06": -6006.668}, "of_which_Kumagai_Oba_correction_eV": 0.608, "nearest_atoms": ["Sn 0.93 -0.36 0.93", "C -0.93 0.36 -0.93", "C -0.61 -0.87 -0.61", "C -1.82 0.80 -1.82", "C -0.08 1.00 -0.08", "C -0.07 -1.44 2.12", "C 2.12 -1.44 -0.07", "C 2.05 0.74 2.05", "C -2.64 1.56 -0.80", "C -0.80 1.56 -2.64"]}, {"method": "HSE06, with r²SCAN's change to the finer mesh in its energy", "charge": 0, "stable_for_fermi_levels_eV": [1.14, 3.09], "net_spin_μB": 0, "structure": "One Sn lies on a 4-fold site of C, with 5 C at 1.90 to 2.30 Å. One C lies 0.70 Å from a 4-fold site of C, with 3 C at 1.32 to 1.38 Å. Those two atoms are 2.61 Å apart. Of the host's other atoms, these have drawn apart: C–C from 1.54 to 2.34 Å and C–C from 1.54 to 2.17 Å. Its largest moments, in μB, are 0.64 on C, -0.51 on C and -0.15 on C. With opposed moments it may be a broken-symmetry stand-in, in which case the true spin state and the gaps to other spins may differ.", "energy_eV": {"HSE06": -6005.531}, "of_which_Kumagai_Oba_correction_eV": 0, "nearest_atoms": ["Sn 0.89 -0.34 0.89", "C -0.89 0.34 -0.89", "C -0.68 -0.94 -0.68", "C -1.80 0.78 -1.80", "C -0.05 1.04 -0.05", "C -0.10 -1.44 2.08", "C 2.08 -1.45 -0.10", "C 2.03 0.72 2.03", "C -0.81 1.55 -2.65", "C -2.65 1.55 -0.81"], "next_state_found": {"method": "HSE06, with r²SCAN's change to the finer mesh in its energy", "higher_by_eV": {"HSE06": 0.01}, "net_spin_μB": 2, "structure": "One Sn lies on a 4-fold site of C, with 5 C at 1.90 to 2.29 Å. One C lies 0.70 Å from a 4-fold site of C, with 3 C at 1.32 to 1.38 Å. Those two atoms are 2.61 Å apart. Of the host's other atoms, these have drawn apart: C–C from 1.54 to 2.34 Å and C–C from 1.54 to 2.17 Å. Its largest moments, in μB, are 0.64 on C, 0.53 on C and 0.17 on C."}}, {"method": "HSE06, with r²SCAN's change to the finer mesh in its energy", "charge": -1, "stable_for_fermi_levels_eV": [3.09, 5.15], "net_spin_μB": 1, "structure": "One Sn lies on a 4-fold site of C, with 6 C at 1.91 to 2.49 Å. One C lies 0.69 Å from a 4-fold site of C, with 3 C at 1.32 to 1.39 Å and 1 Sn at 2.49 Å. Those two atoms are 2.49 Å apart. Of the host's other atoms, these have drawn apart: C–C from 1.54 to 2.36 Å and C–C from 1.54 to 2.23 Å. Its largest moments, in μB, are 0.65 on C.", "energy_eV": {"HSE06": -6002.438}, "of_which_Kumagai_Oba_correction_eV": 0.01, "nearest_atoms": ["C 0.84 0.35 0.84", "Sn -0.84 -0.35 -0.84", "C 0.63 -0.94 0.63", "C 1.77 0.78 1.77", "C 0.03 1.12 0.02", "C -2.09 -1.44 0.09", "C 0.09 -1.44 -2.10", "C -2.03 0.71 -2.03", "C 0.80 1.56 2.63", "C 2.63 1.56 0.80"]}, {"method": "HSE06, with r²SCAN's change to the finer mesh in its energy", "charge": -2, "stable_for_fermi_levels_eV": [5.15, 5.3], "net_spin_μB": 0, "structure": "One Sn lies on a 4-fold site of C, with 6 C at 1.91 to 2.46 Å. One C lies 0.70 Å from a 4-fold site of C, with 3 C at 1.33 to 1.38 Å and 1 Sn at 2.46 Å. Those two atoms are 2.46 Å apart. Of the host's other atoms, these have drawn apart: C–C from 1.54 to 2.35 Å and C–C from 1.54 to 2.23 Å.", "energy_eV": {"HSE06": -5997.289}, "of_which_Kumagai_Oba_correction_eV": 0.62, "nearest_atoms": ["C 0.83 0.35 0.83", "Sn -0.83 -0.35 -0.83", "C 0.63 -0.94 0.62", "C 1.75 0.78 1.75", "C 0.02 1.12 0.02", "C -2.11 -1.45 0.07", "C 0.08 -1.45 -2.11", "C -2.03 0.69 -2.04", "C 0.80 1.55 2.62", "C 2.62 1.55 0.80"], "next_state_found": {"method": "HSE06, with r²SCAN's change to the finer mesh in its energy", "higher_by_eV": {"HSE06": 0.05}, "net_spin_μB": 0, "structure": "One Sn lies on a 4-fold site of C, with 6 C at 1.91 to 2.49 Å. One C lies 0.75 Å from a 4-fold site of C, with 4 C at 1.36 to 1.59 Å. Those two atoms are 2.49 Å apart. Of the host's other atoms, these have drawn apart: C–C from 1.54 to 2.34 Å, C–C from 1.54 to 2.36 Å and C–C from 1.54 to 2.24 Å."}}], "search": {"charges_tried": [-4, -3, -2, -1, 0, 1, 2, 3, 4], "r2SCAN_relaxations_in_the_small_cell": 506, "r2SCAN_relaxations_in_the_main_cell": 28, "HSE06_relaxations": 15}, "host_crystal": {"lattice": "relaxed in r²SCAN", "primitive_cell_Å": ["0.0000 1.7800 -1.7800", "-1.7800 -1.7800 0.0000", "0.0000 1.7800 1.7800"], "atoms_Å": ["C -1.3350 0.4450 -1.3350", "C -0.4450 1.3350 1.3350"], "static_permittivity_in_r2SCAN_xx_yy_zz": [5.8, 5.8, 5.8], "supercells": {"small": {"atoms": 96, "nearest_image_Å": 8.7}, "main": {"atoms": 216, "nearest_image_Å": 10.7, "matrix": [[-3, 0, 3], [-3, 0, -3], [-3, -6, -3]], "k_point": [0.23, -0.23, -0.25]}, "large": {"atoms": 512, "nearest_image_Å": 14.2}}}, "notes_on_the_results": {"notes_with_values_in_HSE06_unless_they_name_another_method": ["Sn_C–C_i(+2) moves, in r²SCAN, by -0.22 eV in the large cell, so its energy isn't converged with the size.", "Sn_C–C_i(+1) moves, in r²SCAN, by -0.24 eV in the large cell, so its energy isn't converged with the size.", "Sn_C–C_i(0) has another spin within 0.1 eV, so its spin is undecided.", "Sn_C–C_i(0) moves, in r²SCAN, by -0.25 eV in the large cell, so its energy isn't converged with the size.", "Sn_C–C_i(-1) moves, in r²SCAN, by -0.25 eV in the large cell, so its energy isn't converged with the size.", "Sn_C–C_i(-2) moves, in r²SCAN, by -0.28 eV in the large cell, so its energy isn't converged with the size.", "C_i(0) has another spin within 0.1 eV, so its spin is undecided."]}, "run_times": ["search of many r²SCAN relaxations, four at a time, in the small cell, 13 runs (96 to 97 atoms): 294 to 802 s each on 16 vCPUs (AMD EPYC).", "r²SCAN relaxation, in the main cell, 29 runs: 29 to 120 s each on 8 vCPUs (AMD EPYC, Intel Xeon).", "HSE06 band edges, in the primitive cell (2 atoms): 8 s on 32 vCPUs (AMD EPYC).", "r²SCAN band edges, in the primitive cell, 2 runs (2 atoms): 6 to 27 s each on 32 vCPUs (AMD EPYC).", "HSE06 relaxation, in the main cell, 16 runs: 4 to 12 s each on one H100.", "r²SCAN single point, in the main cell on 2×2×2 k-points, 14 runs: 36 to 97 s each on 16 vCPUs (AMD EPYC, Intel Xeon).", "r²SCAN single point, in the main cell, 7 runs: 23 to 56 s each on 8 vCPUs (AMD EPYC).", "r²SCAN relaxation, in the large cell: 44 s on 32 vCPUs (AMD EPYC).", "r²SCAN relaxation, in the large cell, 5 runs: 6 to 9 s each on one H100."]}